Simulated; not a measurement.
{"material": "Cu₂As on Si(001)", "family": "metallic compounds on silicon and germanium", "design": {"semiconductor": "Si", "face": "(001)", "contact": "Cu2As"}, "name": "Cu₂As on Si(001)", "semiconductor": "Si", "semiconductor_face": "(001)", "contact": "Cu2As", "contact_structure": "relaxed from COD 1527863", "contact_space_group": "P4/nmm", "spin": "none, so any magnetic order is left out", "terminating_element": null, "segregated_element": null, "method": "Periodic cells of alternating semiconductor and contact, each with two interfaces and its own orientation of the contact, which takes the strain. The learned potential PET-MAD chose each cell's endings and arrangement. Our DFT code then relaxed all but the semiconductor's middle in r²SCAN (PAW, 480 eV). A barrier joins r²SCAN's Fermi level to the bulk's HSE06 band edges through the electrostatic potential in that middle, with spin–orbit coupling in the valence edge. It and the interface energy are means of the cell's two interfaces. The interface energy is against the bulk semiconductor and the strained contact, whose strain energy is the learned potential's, at the chemical potentials given, which are in the middle of any range that is left free, and against the pure element for any added atoms. That with no reservoir has each cell at the potentials that favour it least, of those that the two crystals allow. A relaxation has settled once its forces are under 0.12 eV/Å and the next step promises under 0.03 eV, or once they are under 0.35 eV/Å and two steps have gained under 0.03 eV.", "check_against_measurements": {"summary": "This method failed its comparison with measurements on such contacts. Against published barriers of 12 compound contacts on Si and Ge, half of them sputtered nitrides and most with one reading, it was 0.30 eV off (root mean square). The difference between two contacts was 0.36 eV off, which is worse than the 0.26 eV of predicting none, and had the right sign in only 7 of 18 pairs that differ by 0.2 eV or more. Three of the nitrides, including the worst miss, had an amorphous layer at the interface, which the calculation lacks, but it fails without them too. SiGe and interface energies are unchecked. So these values are this method's, and aren't known to be a real contact's.", "properties": {}}, "notes": ["with one cell, the barrier is that of the arrangement found, and another search could give a different one", "arsenic's chemical potential is against its layers as r²SCAN relaxed them, which lie much further apart than in grey arsenic", "every interface is clean and at 0 K; the search lets the outer 3 to 4 Å of each crystal mix, which for a reactive metal can take up most or all of the contact, as that may be only 11 Å thick", "the search is short and can miss the lowest arrangement, and the barriers have no image lowering or band bending", "the k-mesh is shifted to leave out the zone's centre, so states at a band's very edge aren't sampled; a negative barrier means that the Fermi level lies in the band, and its size is rough", "VASP supplied the band edges' small steps from the k-mesh to the true extrema, and the spin–orbit shift"], "electron_barrier_eV": 0.25, "hole_barrier_eV": 0.87, "hse06_band_gap_eV": 1.12, "interface_energy_J_per_m2": 0.08, "interface_energy_with_no_reservoir_J_per_m2": 0.08, "values_are": "means over the cells", "cells_without_a_result": 0, "barrier_standard_error_eV": 0.14, "barrier_standard_error_is": "from the 0.14 eV by which such a contact's cells usually scatter", "chemical_potentials_against_the_elements_eV": {"Si": 0.0, "Cu": 0.01, "As": 0.01}, "cells": [{"contact_face": "(001)", "contact_strains_percent": [1.8, 1.8], "area_angstrom2": 59.2, "formula": "As24Cu40Si68", "electron_barrier_eV": 0.25, "hole_barrier_eV": 0.87, "interface_energy_J_per_m2": 0.08, "k_mesh": [4, 4, 1], "largest_force_eV_per_angstrom": 0.023, "relaxation_settled": true, "thickest_mixed_layer_angstrom": 0.0, "contact_atoms": 64, "contact_atoms_over_3.6_angstrom_from_the_semiconductors": 56, "structure_from_the_learned_potential": {"lattice_angstrom": [[7.693, 0.0, 0.0], [0.0, 7.693, 0.0], [0.006, -3.87, 39.627]], "species": ["Cu", "Cu", "Cu", "Cu", "As", "As", "As", "As", "Cu", "Cu", "Cu", "Cu", "As", "As", "As", "As", "Si", "Si", "Si", "Si", "Si", "Si", "Si", "Si", "Si", "Si", "Si", "Si", "Si", "Si", "Si", "Si", "Si", "Si", "Si", "Si", "Si", "Si", "Si", "Si", "Si", "Si", "Si", "Si", "Si", "Si", "Si", "Si", "Si", "Si", "Si", "Si", "Si", "Si", "Si", "Si", "Si", "Si", "Si", "Si", "Si", "Si", "Si", "Si", "Si", "Si", "Si", "Si", "Si", "Si", "Si", "Si", "Si", "Si", "Si", "Si", "Si", "Si", "Si", "Si", "Si", "Si", "Si", "Si", "As", "As", "As", "As", "Cu", "Cu", "Cu", "Cu", "As", "As", "As", "As", "Cu", "Cu", "Cu", "Cu", "Cu", "Cu", "Cu", "Cu", "Cu", "Cu", "Cu", "Cu", "As", "As", "As", "As", "Cu", "Cu", "Cu", "Cu", "Cu", "Cu", "Cu", "Cu", "As", "As", "As", "As", "Cu", "Cu", "Cu", "Cu", "Cu", "Cu", "Cu", "Cu"], "cartesian_positions_angstrom": [[0.013, 3.847, -14.528], [3.86, 3.843, -14.528], [0.013, 7.69, -14.528], [3.859, 7.693, -14.528], [1.932, 5.783, -14.575], [5.779, 5.781, -14.575], [1.939, 1.936, -14.575], [5.784, 1.935, -14.575], [1.935, 3.86, -12.966], [5.781, 7.706, -12.966], [1.935, 0.014, -12.966], [5.782, 3.859, -12.966], [0.013, 7.703, -11.626], [3.859, 3.856, -11.626], [3.859, 7.703, -11.626], [0.013, 3.856, -11.626], [3.85, 5.779, -10.197], [7.696, 1.932, -10.197], [3.849, 1.933, -10.198], [7.696, 5.779, -10.198], [5.772, 1.93, -8.848], [5.772, 5.776, -8.848], [1.926, 1.93, -8.848], [1.926, 5.776, -8.848], [5.772, 3.852, -7.484], [1.926, 3.852, -7.484], [5.772, 7.698, -7.485], [1.926, 7.698, -7.484], [3.848, 3.848, -6.121], [3.848, 0.001, -6.121], [0.002, 3.848, -6.121], [0.002, 0.001, -6.121], [3.846, 5.77, -4.76], [3.846, 1.923, -4.76], [0.0, 5.77, -4.76], [0.0, 1.923, -4.76], [5.77, 1.923, -3.4], [5.77, 5.77, -3.4], [1.923, 1.923, -3.4], [1.923, 5.77, -3.4], [5.77, 3.846, -2.04], [5.77, 7.693, -2.04], [1.923, 3.846, -2.04], [1.923, 7.693, -2.04], [0.0, 0.0, -0.68], [0.0, 3.846, -0.68], [3.846, 0.0, -0.68], [3.846, 3.846, -0.68], [0.0, 1.923, 0.68], [0.0, 5.77, 0.68], [3.846, 1.923, 0.68], [3.846, 5.77, 0.68], [1.923, 5.77, 2.04], [1.923, 1.923, 2.04], [5.77, 5.77, 2.04], [5.77, 1.923, 2.04], [1.923, 7.693, 3.4], [1.923, 3.846, 3.4], [5.77, 7.693, 3.4], [5.77, 3.846, 3.4], [3.846, 3.846, 4.76], [3.846, 0.0, 4.76], [0.0, 3.846, 4.76], [0.0, 0.0, 4.76], [3.845, 5.769, 6.123], [3.845, 1.923, 6.122], [7.691, 5.769, 6.12], [7.691, 1.923, 6.119], [5.769, 5.765, 7.483], [5.769, 1.919, 7.48], [1.92, 5.765, 7.482], [1.92, 1.919, 7.48], [5.764, 3.84, 8.844], [5.764, 7.689, 8.845], [1.921, 7.689, 8.844], [1.921, 3.84, 8.844], [7.689, 7.684, 10.206], [7.689, 3.84, 10.206], [3.842, 3.84, 10.209], [3.842, 7.684, 10.209], [3.841, 1.915, 11.554], [7.688, 1.915, 11.552], [7.687, 5.761, 11.554], [3.841, 5.761, 11.556], [1.917, 1.913, 12.981], [5.764, 1.913, 12.981], [5.764, 5.76, 12.982], [1.917, 5.76, 12.982], [5.763, 7.683, 14.321], [1.917, 7.682, 14.321], [5.763, 3.836, 14.321], [1.917, 3.836, 14.321], [-0.002, 7.678, 15.933], [-0.002, 3.832, 15.933], [3.844, 7.679, 15.933], [3.845, 3.831, 15.933], [5.805, 5.758, 15.884], [1.951, 5.758, 15.884], [1.954, 1.911, 15.884], [5.799, 1.911, 15.885], [0.014, 5.753, 17.608], [0.013, 1.907, 17.606], [3.86, 5.754, 17.603], [3.86, 1.907, 17.607], [5.77, 3.833, 17.662], [5.77, 7.679, 17.662], [1.924, 3.832, 17.662], [1.924, 7.679, 17.663], [5.777, 5.756, 19.247], [5.778, 1.909, 19.247], [1.932, 5.756, 19.247], [1.931, 1.909, 19.247], [0.004, 3.832, 19.34], [0.004, 7.681, 19.34], [3.851, 3.835, 19.339], [3.851, 7.678, 19.339], [5.791, 5.759, 21.647], [5.785, 1.913, 21.647], [1.942, 5.76, 21.647], [1.941, 1.913, 21.647], [0.015, 3.828, 21.738], [0.016, 7.674, 21.738], [3.862, 3.827, 21.738], [3.862, 7.674, 21.738], [0.016, 5.749, 23.382], [0.011, 1.902, 23.379], [3.863, 5.748, 23.379], [3.858, 1.902, 23.382], [5.784, 3.835, 23.325], [5.784, 7.681, 23.324], [1.938, 3.836, 23.324], [1.938, 7.682, 23.325]]}, "structure_relaxed_in_r2scan": {"lattice_angstrom": [[7.693, 0.0, 0.0], [0.0, 7.693, 0.0], [0.009, -3.867, 39.709]], "species": ["Cu", "Cu", "Cu", "Cu", "As", "As", "As", "As", "Cu", "Cu", "Cu", "Cu", "As", "As", "As", "As", "Si", "Si", "Si", "Si", "Si", "Si", "Si", "Si", "Si", "Si", "Si", "Si", "Si", "Si", "Si", "Si", "Si", "Si", "Si", "Si", "Si", "Si", "Si", "Si", "Si", "Si", "Si", "Si", "Si", "Si", "Si", "Si", "Si", "Si", "Si", "Si", "Si", "Si", "Si", "Si", "Si", "Si", "Si", "Si", "Si", "Si", "Si", "Si", "Si", "Si", "Si", "Si", "Si", "Si", "Si", "Si", "Si", "Si", "Si", "Si", "Si", "Si", "Si", "Si", "Si", "Si", "Si", "Si", "As", "As", "As", "As", "Cu", "Cu", "Cu", "Cu", "As", "As", "As", "As", "Cu", "Cu", "Cu", "Cu", "Cu", "Cu", "Cu", "Cu", "Cu", "Cu", "Cu", "Cu", "As", "As", "As", "As", "Cu", "Cu", "Cu", "Cu", "Cu", "Cu", "Cu", "Cu", "As", "As", "As", "As", "Cu", "Cu", "Cu", "Cu", "Cu", "Cu", "Cu", "Cu"], "cartesian_positions_angstrom": [[0.007, 3.842, -14.55], [3.854, 3.837, -14.55], [0.008, 7.684, -14.55], [3.854, 7.688, -14.55], [1.932, 5.776, -14.565], [5.778, 5.776, -14.565], [1.927, 1.93, -14.565], [5.774, 1.93, -14.565], [1.93, 3.858, -12.947], [5.776, 7.703, -12.947], [1.93, 0.011, -12.947], [5.776, 3.857, -12.947], [0.006, 7.698, -11.638], [3.853, 3.852, -11.638], [3.853, 7.698, -11.638], [0.007, 3.851, -11.638], [3.852, 5.775, -10.217], [7.699, 1.928, -10.217], [3.852, 1.928, -10.217], [7.699, 5.775, -10.217], [5.775, 1.927, -8.86], [5.775, 5.773, -8.86], [1.928, 1.927, -8.86], [1.928, 5.773, -8.86], [5.772, 3.85, -7.492], [1.926, 3.85, -7.492], [5.772, 7.696, -7.493], [1.926, 7.696, -7.493], [3.849, 3.847, -6.126], [3.848, 0.0, -6.126], [0.002, 3.847, -6.126], [0.002, 0.0, -6.126], [3.846, 5.77, -4.76], [3.846, 1.923, -4.76], [0.0, 5.77, -4.76], [0.0, 1.923, -4.76], [5.77, 1.923, -3.4], [5.77, 5.77, -3.4], [1.923, 1.923, -3.4], [1.923, 5.77, -3.4], [5.77, 3.846, -2.04], [5.77, 7.693, -2.04], [1.923, 3.846, -2.04], [1.923, 7.693, -2.04], [0.0, 0.0, -0.68], [0.0, 3.846, -0.68], [3.846, 0.0, -0.68], [3.846, 3.846, -0.68], [0.0, 1.923, 0.68], [0.0, 5.77, 0.68], [3.846, 1.923, 0.68], [3.846, 5.77, 0.68], [1.923, 5.77, 2.04], [1.923, 1.923, 2.04], [5.77, 5.77, 2.04], [5.77, 1.923, 2.04], [1.923, 7.693, 3.4], [1.923, 3.846, 3.4], [5.77, 7.693, 3.4], [5.77, 3.846, 3.4], [3.846, 3.846, 4.76], [3.846, 0.0, 4.76], [0.0, 3.846, 4.76], [0.0, 0.0, 4.76], [3.844, 5.769, 6.124], [3.844, 1.922, 6.124], [7.691, 5.769, 6.124], [7.691, 1.922, 6.124], [5.768, 5.766, 7.485], [5.768, 1.92, 7.485], [1.921, 5.766, 7.486], [1.921, 1.92, 7.486], [5.766, 3.842, 8.849], [5.766, 7.689, 8.848], [1.919, 7.689, 8.849], [1.919, 3.842, 8.849], [7.689, 7.687, 10.214], [7.689, 3.841, 10.214], [3.842, 3.841, 10.213], [3.842, 7.687, 10.213], [3.841, 1.917, 11.567], [7.687, 1.917, 11.567], [7.687, 5.764, 11.567], [3.84, 5.764, 11.567], [1.918, 1.913, 12.984], [5.764, 1.913, 12.984], [5.764, 5.76, 12.984], [1.918, 5.76, 12.984], [5.76, 7.683, 14.287], [1.914, 7.683, 14.287], [5.76, 3.836, 14.287], [1.914, 3.836, 14.287], [-0.001, 7.682, 15.898], [-0.001, 3.836, 15.898], [3.846, 7.682, 15.898], [3.846, 3.836, 15.898], [5.809, 5.759, 15.881], [1.956, 5.759, 15.881], [1.962, 1.912, 15.881], [5.804, 1.912, 15.881], [0.018, 5.759, 17.603], [0.019, 1.912, 17.6], [3.865, 5.759, 17.599], [3.865, 1.912, 17.602], [5.773, 3.835, 17.657], [5.773, 7.681, 17.657], [1.926, 3.834, 17.657], [1.926, 7.681, 17.657], [5.78, 5.758, 19.26], [5.781, 1.911, 19.26], [1.934, 5.757, 19.26], [1.934, 1.911, 19.26], [0.004, 3.834, 19.36], [0.004, 7.684, 19.36], [3.85, 3.837, 19.36], [3.851, 7.68, 19.36], [5.782, 5.758, 21.67], [5.78, 1.912, 21.67], [1.933, 5.758, 21.67], [1.936, 1.911, 21.67], [0.014, 3.831, 21.771], [0.014, 7.677, 21.771], [3.86, 3.83, 21.771], [3.86, 7.677, 21.771], [0.012, 5.751, 23.434], [0.014, 1.904, 23.431], [3.858, 5.75, 23.431], [3.86, 1.904, 23.434], [5.784, 3.834, 23.376], [5.784, 7.681, 23.375], [1.937, 3.834, 23.375], [1.937, 7.681, 23.376]]}}], "run_times": ["structure search with the learned potential PET-MAD, 3 runs (132 to 201 atoms): 770 to 1,338 s each on 16 vCPUs (AMD EPYC).", "r²SCAN relaxation in our DFT code (132 atoms): 104 s on 16 vCPUs (AMD EPYC).", "r²SCAN single point in our DFT code (132 atoms): 577 s on 16 vCPUs (AMD EPYC)."]}